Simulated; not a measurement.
{"formula": "Ra2LaIrO6", "space_group": "Fm-3m", "property": "relaxed structure and formation energy", "method": {"name": "r²SCAN", "program": "our DFT code", "known_error": "On oxides and halides in our tests, it missed measured formation enthalpies by 0.07 eV per atom and volumes by 1% on average."}, "notes": ["A learned potential took the relaxation's first steps, and DFT finished it. No distortion of lower symmetry was looked for, except any that an order of spins or orbitals brings, so the crystal may be unstable against one.", "The values with spin–orbit coupling rest on a further run, with no atom moved and the spins started along c. All the others leave it out. In our tests on six compounds, our DFT code and VASP differed by 0.01 eV per atom on average in the coupling's effect on the formation energy.", "The hull is built from a list of measured and predicted phases of these elements, in the same method. Most of those were relaxed by a learned potential and then loosely by DFT, which in a few left the potential's cell as it was.", "In our tests the cohesive energies of 22 transition metals missed by 0.4 eV per atom on average, and a compound carries its elements' errors in proportion.", "The states at the Fermi level are averaged over about 0.1 eV.", "The formation energy is relative to bcc Ra, double hcp La, fcc Ir and O₂ molecules.", "Nearly all the compounds of Ra from which the hull is built are copies of like elements' compounds, so a missing competing phase is likelier than usual.", "Radium has no stable isotope, so this crystal is radioactive.", "Without a U, r²SCAN can turn an insulating oxide or halide with moments into a metal.", "The magnetic orders were compared without spin–orbit coupling, which is strong on Ir, and can change which is lowest.", "r²SCAN can give a metal moments that are too large, or that the real one lacks, and can choose the wrong order."], "caution": "Some of these results are doubtful; see the notes after them.", "values": {"formation_energy_eV_per_atom": -2.488, "energy_above_hull_meV_per_atom": 0, "cohesive_energy_eV_per_atom": 5.59, "band_gap_eV": 0.0, "states_at_fermi_level_per_eV_per_atom": 0.33, "unenhanced_sommerfeld_coefficient_mJ_per_K2_per_mol_of_atoms": 0.78, "density_g_per_cm3": 9.01, "volume_Å3_per_atom": 16.21, "magnetic_order": "ferromagnetic", "kind_of_order_is_decided_in_this_method": true, "net_moment_μB_per_formula_unit": 2.0, "formation_energy_with_spin_orbit_eV_per_atom": -2.5, "band_gap_with_spin_orbit_eV": 0.0, "states_at_fermi_level_with_spin_orbit_per_eV_per_atom": 0.27, "dimensions_of_bonding": 3, "is_polar": false, "nearest_neighbours_Å": {"Ir–O": 1.97, "La–O": 2.36, "Ra–O": 3.07}, "neighbours": {"Ra": "12 O at 3.07 Å [RaO₁₂ cuboctahedron]", "La": "6 O at 2.36 Å [LaO₆ octahedron]", "Ir": "6 O at 1.97 Å [IrO₆ octahedron]", "O": "1 Ir at 1.97 Å, 1 La at 2.36 Å and 4 Ra at 3.07 Å"}, "shortest_distances_of_other_pairs_Å": {"Ra–La": 3.75, "Ra–Ir": 3.75}, "lowest_mixture_of_other_formulas": [{"formula": "Ra3LaIr2O9", "space_group": "P6_3/mmc", "share_of_atoms": 0.5, "formation_energy_eV_per_atom": -2.264, "structure_is_by_analogy": true}, {"formula": "Ra3IrO6", "space_group": "C2/m", "share_of_atoms": 0.333, "formation_energy_eV_per_atom": -2.11, "structure_is_by_analogy": true}, {"formula": "La2O3", "space_group": "P-3m1", "share_of_atoms": 0.167, "formation_energy_eV_per_atom": -3.683, "structure_is_from": "the Materials Project"}], "energy_above_that_mixture_meV_per_atom": -39}, "structure": {"cell": {"a": 8.655}, "sites": [["Ra", "8c", 0.25, 0.25, 0.25], ["La", "4a", 0, 0, 0], ["Ir", "4b", 0.5, 0.5, 0.5], ["O", "24e", 0.2723, 0, 0]], "relaxed_in": "r²SCAN", "before_relaxation": {"source": "a guess, made by putting other elements into another crystal's structure, with its cell estimated from like compounds, by learned potentials and a fit to DFT's volumes", "space_group": "Fm-3m", "cell": {"a": 8.663}, "sites": [["Ra", "8c", 0.25, 0.25, 0.25], ["La", "4a", 0, 0, 0], ["Ir", "4b", 0.5, 0.5, 0.5], ["O", "24e", 0.2708, 0, 0]]}}, "notes_on_the_results": {"notes": ["Through its 12 O, Ra shares faces with 6 Ra, 4 La and 4 Ir, and corners with 12 Ra. Through its 6 O, La shares faces with 8 Ra, and corners with 6 Ir. Through its 6 O, Ir shares faces with 8 Ra, and corners with 6 La.", "No other structure of this formula was found to lie lower.", "The relaxed crystal is itself among the listed phases, one built by analogy with a form of Ba₂LaIrO₆.", "The Ir ions lie on a symmetry axis and, by a rough count from the net moment, may have their d level partly filled. Uniform strains that split it led to no clearly lower state, but no run started from a Jahn–Teller distortion that alternates from ion to ion. So r²SCAN could have missed a gap that needs such a distortion, or an order of the orbitals or charges.", "By the formula's charges, its Ir has four 5d electrons, and in an octahedron spin–orbit coupling usually leaves such an ion with no moment (J = 0). So the real crystal may well have no moments on Ir, and no order of them. In our tests K₂OsBr₆ and Ba₂YIrO₆ kept their moments even with the coupling, though both are really non-magnetic (Warzanowski et al., doi:10.1103/PhysRevB.108.125120, 2023; and Hammerath et al., arXiv:1707.06027, 2017)."]}, "run_times": {"relaxation_and_ground_state": ["The learned potential PET-MAD, first guess at the structure, which DFT may not use (10 atoms): 12 s on 4 vCPUs (Intel Xeon).", "Our DFT code, r²SCAN single point, 12 runs: from 8 s (10 atoms, 6×6×6 k-mesh, light settings) to 72 s (20 atoms, 108 k-points, spin-polarised, light settings) on 4 vCPUs (Intel Xeon), summing to 4.2 min.", "Our DFT code, r²SCAN single point, 5 runs (spin-polarised): from 17 s (20 atoms, 108 k-points, light settings) to 71 s (40 atoms, 128 k-points) on 16 vCPUs (Intel Xeon), summing to 3.5 min.", "Our DFT code, r²SCAN relaxation, 4 runs (spin-polarised): from 29 s (10 atoms, 6×6×6 k-mesh, 5 steps) to 3.3 min (40 atoms, 100 k-points, 4 steps) on 16 vCPUs (Intel Xeon), summing to 7.0 min.", "Our DFT code, r²SCAN single point with band energies (10 atoms, 8×8×8 k-mesh, bands at 68 k-points, spin-polarised): 19 s on 16 vCPUs (Intel Xeon).", "Our DFT code, r²SCAN single point with band energies (10 atoms, 8×8×8 k-mesh, bands at 12 k-points, spin-polarised): 29 s on 4 vCPUs (Intel Xeon).", "Our DFT code, r²SCAN single point with density of states (10 atoms, 5×5×5 k-mesh, 10×10×10 k-mesh for the density of states, spin-polarised): 23 s on 4 vCPUs (Intel Xeon).", "Our DFT code, r²SCAN+SOC single point with density of states (10 atoms, 5×5×5 k-mesh, 10×10×10 k-mesh for the density of states): 84 s on 16 vCPUs (Intel Xeon).", "Together these used 3.6 vCPU-hours."]}}